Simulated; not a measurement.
{"formula": "CuMg2Se3", "space_group": "P6_3/mcm", "property": "plasma frequency and Fermi velocity", "method": {"name": "r²SCAN", "program": "The DFT code and BoltzTraP2 26.3.1", "known_error": "In our tests on 28 metals, its plasma frequencies missed the measured ones by 13% in the median and were mostly too high, most of all in the magnets Fe and FeSn, at 1.7 and 2.6 times the measured."}, "notes": ["BoltzTraP2 interpolated the bands from 192 irreducible k-points. The sums over the Fermi surface are at 300 K, without spin–orbit coupling. The plasma frequency is Drude's, unscreened. All electrons are taken to have one mean free path λ, which isn't calculated. Correlations that make electrons heavier are left out."], "values": {"plasma_frequency_eV": 3.25, "rms_fermi_velocity_1e5_m_per_s": 4.7, "resistivity_times_mean_free_path_1e-16_ohm_m2": 22.7, "lowest_plasma_frequency_eV": 0.7, "highest_plasma_frequency_eV": 3.94, "resistivity_times_mean_free_path_along_best_axis_1e-16_ohm_m2": 15.4, "resistivity_times_mean_free_path_along_worst_axis_1e-16_ohm_m2": 388}, "structure": {"cell": {"a": 6.561, "c": 6.828}, "sites": [["Cu", "2a", 0, 0, 0.25], ["Mg", "4d", "1/3", "2/3", 0], ["Se", "6g", 0.3506, 0, 0.25]], "relaxed_in": "r²SCAN", "starting_structure": "a calculated one from the Alexandria database"}, "ground_state": {"method": "r²SCAN", "program": "dft", "energy_above_hull_meV_per_atom": 112, "magnetic_order": "none"}, "notes_on_the_results": {"notes": ["The plasma frequency is 3.94 eV in the ab plane and 0.70 along c, with a root mean square of 3.25. On their own k-mesh, these sums have 0.39 states per eV and atom at the Fermi level.", "The resistivity times λ is 15.4 × 10⁻¹⁶ Ω m² in the ab plane and 388 along c, with a harmonic mean of 22.7."]}, "run_times": {"this_property": ["r²SCAN single point with band energies (12 atoms, 6×6×6 k-mesh, bands at 32 k-points): 18 s on 4 vCPUs (AMD EPYC).", "r²SCAN single point with band energies, 4 runs (12 atoms, 6×6×6 k-mesh): from 11 s (bands at 84 k-points) to 25 s (bands at 320 k-points) on 16 vCPUs (AMD EPYC), summing to 71 s.", "BoltzTraP2, band interpolation and Boltzmann transport, 3 runs (12 atoms, 4 bands): from 3 s (32 irreducible k-points) to 3 s (192 irreducible k-points) on 4 vCPUs (AMD EPYC), summing to 9 s.", "Together these used 21 vCPU-minutes."]}}